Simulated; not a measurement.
{"formula": "La5Cu2Au5", "space_group": "C2/m", "property": "Bader charges", "method": {"name": "r²SCAN, with Bader's analysis of the density", "program": "our DFT code", "known_error": "In our tests on over 100 crystals, our DFT code's and VASP's mean charges of an element differed by 0.01 e in the median, and by about 0.3 e at most, in perchlorates, where our DFT code's match a calculation with all the electrons."}, "notes": ["Sites are numbered by element in the order of the structure's list, and are given only where an element's atoms differ by 0.05 e or more.", "A Bader charge is not an oxidation state: in a salt it's usually smaller, and in an alloy it also counts how the atoms share the space.", "Our own script averages the atoms' charges, and gives any maximum of the density on a bond between two like atoms of a non-metal or metalloid to those atoms.", "Electrons between the atoms, as in an electride, count as an atom's unless the density has a maximum there.", "The values leave out spin–orbit coupling."], "structure": {"cell": {"a": 16.369, "b": 4.217, "c": 11.754, "beta": 132.02}, "sites": [["La", "2a", 0, 0, 0], ["La", "4i", 0.1001, 0, 0.4087], ["La", "4i", 0.1978, 0, 0.8145], ["Cu", "4i", 0.3612, 0, 0.7423], ["Au", "2d", 0, 0.5, 0.5], ["Au", "4i", 0.2568, 0, 0.3309], ["Au", "4i", 0.4309, 0, 0.1433]], "relaxed_in": "r²SCAN", "starting_structure": "a calculated one from the Alexandria database"}, "values": {"mean_charges_e": {"La": 1.52, "Cu": -0.42, "Au": -1.35}, "charges_of_unlike_sites_e": {"Au1": -1.2, "Au2": -1.25, "Au3": -1.53}, "mean_basin_volumes_Å3": {"La": 23.0, "Cu": 17.7, "Au": 30.2}}, "ground_state": {"method": "r²SCAN", "program": "our DFT code", "energy_above_hull_meV_per_atom": 42, "magnetic_order": "none"}, "run_times": {"this_property": ["Our DFT code, r²SCAN single point with Bader charges (12 atoms, 288 k-points): 25 s on 16 vCPUs (AMD EPYC)."]}}